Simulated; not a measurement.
{"property": "binding energies and charge levels of a defect pair", "host": "orthorhombic Si₂N₂O", "formula": "Si2N2O", "space_group": "Cmc2_1", "defect": "Al on a site of Si next to C on a site of N", "symbol": "Al_Si–C_N", "method": "The defects' values and the gaps are calculated by DFT, and not measured. The main ones are the hybrid HSE06's, with PBE0's and r²SCAN's beside them where those were obtained. The program is the DFT code, a plane-wave PAW code, at 420 eV, with one mean-value k-point in each supercell. In every functional the cell is held at r²SCAN's lattice, and the host's sites and the distances between them are r²SCAN's. At each charge r²SCAN relaxed many starts in the small cell (sites, bonds made or broken, spins and random moves), and the best of those in the main cell. HSE06 then relaxed the best few at the charges that might be stable, with further starts where a carrier might settle on one atom. PBE0, whose gap is wider, relaxed HSE06's lowest states again. Charged cells have Kumagai and Oba's correction (Phys. Rev. B 89, 195205), by our own code, with the static permittivity. Band edges are the perfect crystal's in the same functional, a hybrid's from a coarse mesh plus r²SCAN's change to a fine one, and they aren't shifted to the measured gap. As a check of the size, r²SCAN's lowest structures were relaxed again in the large cell. There is no spin–orbit coupling, dispersion term or vibrational energy. Each run's spin is collinear and fixed. Open shells with no net spin were tried only on dangling bonds in a covalent crystal, or where some moments had turned over by themselves. Holes on separate anions were mostly tried only with parallel spins, so their net spin is undecided.", "known_error": "Against 60 measured levels of pairs, most of them in Si and none a deep one in an oxide, this method's HSE06 missed by 0.09 eV on average and by at most 0.42, so close levels or spins may be in the wrong order, and 14 of the 60 came out metastable or at or beyond a band's edge. Against 18 measured binding energies HSE06 missed by 0.21 eV on average and by at most 0.74, nearly always binding too strongly. Other functionals' values weren't checked against measurements. Levels in wide-gap oxides and nitrides are probably less sure, since they move with the share of exact exchange. The large cell moved about 95% of r²SCAN's levels and bindings by 0.09 eV or less, though it tends to move a layered host's further. Searching 61 defects again, with three times the random moves, found a lower state in HSE06 for 5 of them, by 0.2 to 0.5 eV, and at 7 of 183 stable charges.", "definitions": "The two parts are nearest neighbours of their kinds of site, and an interstitial lies beside its partner or on an atom beside it. A binding energy is the separate parts' energy less the pair's, so it's positive where they attract. At a fixed charge the parts share it in the cheapest way that their counted states allow, which may leave a hole (h⁺) or an electron (e⁻) to the crystal. At a given Fermi level each has its own stable charge, and electrons come and go at that level. A neutral defect is the lowest of its neutral state and its charged ones with their carriers given to the crystal, at the band's edge or self-trapped. Each charge has the lowest sites, shape and spin that were found for it, so a level may join states on unlike sites. Levels are thermodynamic. Stable charges, structures and unlabelled values are HSE06's. A level at or just beyond an edge is of a localised state, and may lie inside the real gap, above all where HSE06's is too narrow. Another functional's values are for the same charges, from its own valence band, and may lie outside its own gap. They're left out where no such state was obtained in it, or its lowest isn't counted. A state isn't counted if a carrier has over 30% of its weight spread on the far half of the atoms, so shallow, hydrogen-like levels are missing, and such a donor or acceptor shows as charged across the gap. Nor is one in which the host breaks down at an extreme charge, by joining its anions with more holes than the parts bring or by further atoms leaving their sites, though most that have a milder charge's shape do count, as do most pairs with v_O at +2. Such states weren't searched in full. A state's energy is its cell's less the perfect cell's, with its electrons exchanged at the valence band's top and no reservoir for its atoms. Its nearest atoms are in Å from its middle. An atom's moment is the spin in its share of the cell, which can be a neighbour's dangling bond's. A small v is a vacancy.", "notes_with_values_in_HSE06_unless_they_name_another_method": ["Some of these results are doubtful; see the notes after them."], "band_gap_eV": {"HSE06": 6.61, "PBE0": 7.36, "r2SCAN": 5.61}, "binding_energies": {"at_fixed_charge": [{"reaction": "Al_Si(+1) + C_N(+1) → Al_Si–C_N(+2)", "binding_eV": {"HSE06": 1.85, "PBE0": 1.87}}, {"reaction": "Al_Si(0) + C_N(0) → Al_Si–C_N(0)", "binding_eV": {"HSE06": 0.11, "PBE0": 0.1, "r2SCAN": -0.09, "r2SCAN_in_the_large_cell": -0.1}}, {"reaction": "Al_Si(-1) + C_N(0) → Al_Si–C_N(-1)", "binding_eV": {"HSE06": -0.35, "PBE0": -0.35, "r2SCAN": -0.37, "r2SCAN_in_the_large_cell": -0.37}}, {"reaction": "Al_Si(-1) + C_N(-1) → Al_Si–C_N(-2)", "binding_eV": {"HSE06": -1.49, "PBE0": -1.49, "r2SCAN": -1.48, "r2SCAN_in_the_large_cell": -1.49}}], "by_fermi_level_in_HSE06": [{"fermi_level": "the valence band's top", "reaction": "Al_Si(+1) + C_N(+1) → Al_Si–C_N(+2)", "binding_eV": {"HSE06": 1.85}}, {"fermi_level": "mid-gap", "reaction": "Al_Si(-1) + C_N(-1) → Al_Si–C_N(-1) + e⁻", "binding_eV": {"HSE06": -0.97}}, {"fermi_level": "the conduction band's bottom", "reaction": "Al_Si(-1) + C_N(-1) → Al_Si–C_N(-2)", "binding_eV": {"HSE06": -1.49}}], "between_neutral_defects_in_HSE06": {"binding_eV": {"HSE06": 0.11}, "with_their_carriers_in_the_crystal": []}, "further_apart_in_r2SCAN": {"charge": -2, "about": "Some pairings beyond nearest neighbours, on the nearest pair's kinds of site, each relaxed once at its spin, with no search. A negative energy means that it's bound more strongly.", "pairings": [{"sites_apart_Å": 3.21, "energy_above_the_nearest_pair_eV": {"r2SCAN": -0.84}}, {"sites_apart_Å": 3.23, "energy_above_the_nearest_pair_eV": {"r2SCAN": -0.84}}, {"sites_apart_Å": 3.47, "energy_above_the_nearest_pair_eV": {"r2SCAN": -0.83}}, {"sites_apart_Å": 3.89, "energy_above_the_nearest_pair_eV": {"r2SCAN": -0.9}}, {"sites_apart_Å": 3.9, "energy_above_the_nearest_pair_eV": {"r2SCAN": -0.9}}]}}, "stable_charges_in_HSE06": [2, 0, -1, -2], "charge_transition_levels": [{"transition": "(+2/0)", "above_valence_band_eV": {"HSE06": 0.96, "PBE0": 1.35, "r2SCAN": 0.15, "r2SCAN_in_the_large_cell": 0.16}, "below_conduction_band_in_HSE06_eV": 5.65}, {"transition": "(0/-1)", "above_valence_band_eV": {"HSE06": 1.24, "PBE0": 1.62, "r2SCAN": 0.63, "r2SCAN_in_the_large_cell": 0.63}, "below_conduction_band_in_HSE06_eV": 5.37}, {"transition": "(-1/-2)", "above_valence_band_eV": {"HSE06": 3.82, "PBE0": 4.22, "r2SCAN": 3.18, "r2SCAN_in_the_large_cell": 3.19}, "below_conduction_band_in_HSE06_eV": 2.78}], "levels_of_metastable_charges_between": [{"transition": "(+2/+1)", "above_valence_band_eV": {"HSE06": 1.25, "r2SCAN": 0.48}, "below_conduction_band_in_HSE06_eV": 5.35}, {"transition": "(+1/0)", "above_valence_band_eV": {"HSE06": 0.67, "r2SCAN": -0.19}, "below_conduction_band_in_HSE06_eV": 5.94}], "parts_alone": {"Al_Si": {"stable_charges_in_HSE06": [1, 0, -1], "charge_transition_levels": [{"transition": "(+1/0)", "above_valence_band_eV": {"HSE06": 0.05, "PBE0": 0.43}, "below_conduction_band_in_HSE06_eV": 6.55}, {"transition": "(0/-1)", "above_valence_band_eV": {"HSE06": 0.78, "PBE0": 1.16, "r2SCAN": 0.36, "r2SCAN_in_the_large_cell": 0.36}, "below_conduction_band_in_HSE06_eV": 5.83}]}, "C_N": {"stable_charges_in_HSE06": [1, 0, -1], "charge_transition_levels": [{"transition": "(+1/0)", "above_valence_band_eV": {"HSE06": 0.13, "PBE0": 0.49, "r2SCAN": -0.35, "r2SCAN_in_the_large_cell": -0.35}, "below_conduction_band_in_HSE06_eV": 6.48}, {"transition": "(0/-1)", "above_valence_band_eV": {"HSE06": 2.68, "PBE0": 3.08, "r2SCAN": 2.07, "r2SCAN_in_the_large_cell": 2.07}, "below_conduction_band_in_HSE06_eV": 3.92}]}}, "states": [{"method": "HSE06", "charge": 3, "stable_for_fermi_levels_eV": null, "net_spin_μB": 1, "structure": "One N lies between the sites, with 1 C at 1.24 Å, 1 Si at 1.93 Å and 1 Al at 2.06 Å. One Al lies between the sites, with 1 O at 1.67 Å and 3 N at 1.76 to 2.06 Å. One C lies 0.64 Å from a 3-fold site of N, with 1 N at 1.24 Å and 2 Si at 2.02 to 2.07 Å. A 3-fold site of N is empty, 1.06 Å from the N, 1.88 Å from the Al and 2.29 Å from the C. A 4-fold site of Si is empty, 1.27 Å from the N, 1.16 Å from the Al and 1.58 Å from the C. The two empty sites are 1.72 Å apart. Of the host's other atoms, these have drawn together: Si–Si from 3.04 to 2.52 Å and Si–N from 3.23 to 1.95 Å. Its largest moments, in μB, are 0.33 on C, 0.29 on N and 0.10 on Si.", "energy_eV": {"HSE06": 236.365}, "of_which_Kumagai_Oba_correction_eV": 2.225}, {"method": "HSE06", "charge": 2, "stable_for_fermi_levels_eV": [0.0, 0.96], "net_spin_μB": 0, "structure": "One Si lies between the sites, with 1 O at 1.60 Å, 2 N at 1.67 to 1.86 Å, 1 C at 1.89 Å and 1 Si at 2.47 Å. One Al lies 0.91 Å from a 4-fold site of Si, with 1 O at 1.66 Å and 3 N at 1.79 to 2.11 Å. One C lies between the sites, with 1 N at 1.33 Å and 2 Si at 1.89 to 1.95 Å. A 3-fold site of N is empty, 1.84 Å from the Si, 2.64 Å from the Al and 1.09 Å from the C. A 4-fold site of Si is empty, 1.11 Å from the Si, 3.86 Å from the Al and 1.13 Å from the C. The two empty sites are 1.72 Å apart.", "energy_eV": {"HSE06": 235.452}, "of_which_Kumagai_Oba_correction_eV": 0.996, "nearest_atoms": ["Si -0.74 -0.31 -0.79", "Al 0.88 2.38 -0.50", "C 0.14 -1.00 0.73", "N 0.09 -2.32 0.82", "O -2.20 -0.44 -0.15", "O 2.37 1.94 0.07", "N -0.26 -1.31 -2.03", "N -0.36 2.86 0.70", "Si 0.65 -0.18 2.44", "N 0.02 1.14 -1.68", "N 0.00 3.92 -1.65"], "next_state_found": {"method": "HSE06", "higher_by_eV": {"HSE06": 0.27}, "net_spin_μB": 0, "structure": "One N lies between the sites, with 1 C at 1.31 Å, 1 Si at 1.84 Å and 1 Al at 1.90 Å. One Al lies between the sites, with 1 O at 1.68 Å and 3 N at 1.77 to 2.09 Å. One C lies 0.60 Å from a 3-fold site of N, with 1 N at 1.31 Å and 2 Si at 1.89 to 1.96 Å. A 3-fold site of N is empty, 1.03 Å from the N, 1.77 Å from the Al and 2.34 Å from the C. A 4-fold site of Si is empty, 1.28 Å from the N, 1.02 Å from the Al and 1.62 Å from the C. The two empty sites are 1.72 Å apart. Of the host's other atoms, these have drawn together: Si–Si from 3.04 to 2.53 Å and Si–N from 3.23 to 1.96 Å."}}, {"method": "HSE06", "charge": 1, "stable_for_fermi_levels_eV": null, "net_spin_μB": 1, "structure": "One Si lies between the sites, with 1 O at 1.60 Å, 2 N at 1.68 to 1.94 Å, 1 C at 1.83 Å and 1 Si at 2.50 Å. One Al lies 0.87 Å from a 4-fold site of Si, with 1 O at 1.66 Å and 3 N at 1.79 to 2.15 Å. One C lies between the sites, with 1 N at 1.47 Å and 2 Si at 1.83 to 1.88 Å. A 3-fold site of N is empty, 1.78 Å from the Si, 2.60 Å from the Al and 1.01 Å from the C. A 4-fold site of Si is empty, 1.03 Å from the Si, 3.83 Å from the Al and 1.21 Å from the C. The two empty sites are 1.72 Å apart. Its largest moments, in μB, are 0.72 on C and 0.11 on N.", "energy_eV": {"HSE06": 236.704}, "of_which_Kumagai_Oba_correction_eV": 0.259}, {"method": "HSE06", "charge": 0, "stable_for_fermi_levels_eV": [0.96, 1.24], "net_spin_μB": 0, "structure": "One Al lies on a 4-fold site of Si, with 1 O at 1.69 Å, 2 N at 1.81 to 1.82 Å and 1 C at 1.98 Å. One C lies on a 3-fold site of N, with 2 Si at 1.83 to 1.84 Å and 1 Al at 1.98 Å. Those two atoms are 1.98 Å apart.", "energy_eV": {"HSE06": 237.372}, "of_which_Kumagai_Oba_correction_eV": 0, "nearest_atoms": ["Al 0.28 0.84 -0.43", "C -0.28 -0.84 0.43", "O 1.90 1.13 -0.03", "N -0.19 0.54 -2.16", "N -0.87 1.94 0.47", "Si 0.12 -1.00 2.21", "Si -1.23 -2.17 -0.40"], "next_state_found": {"method": "HSE06", "higher_by_eV": {"HSE06": 0.08}, "net_spin_μB": 0, "structure": "One Al lies on a 4-fold site of Si, with 1 O at 1.70 Å, 2 N at 1.81 to 1.82 Å and 1 C at 1.96 Å. One C lies on a 3-fold site of N, with 2 Si at 1.83 to 1.84 Å and 1 Al at 1.96 Å. Those two atoms are 1.96 Å apart."}}, {"method": "HSE06", "charge": -1, "stable_for_fermi_levels_eV": [1.24, 3.82], "net_spin_μB": 1, "structure": "One Al lies on a 4-fold site of Si, with 1 O at 1.71 Å, 2 N at 1.83 Å and 1 C at 1.92 Å. One C lies on a 3-fold site of N, with 2 Si at 1.77 Å and 1 Al at 1.92 Å. Those two atoms are 1.92 Å apart. Its largest moments, in μB, are 0.79 on C.", "energy_eV": {"HSE06": 238.613}, "of_which_Kumagai_Oba_correction_eV": 0.267, "nearest_atoms": ["Al -0.21 0.84 -0.40", "C 0.21 -0.84 0.40", "O -1.84 1.26 -0.08", "Si -0.12 -0.95 2.14", "Si 1.21 -2.08 -0.38", "N 0.23 0.61 -2.17", "N 0.91 2.03 0.44"], "next_state_found": {"method": "HSE06", "higher_by_eV": {"HSE06": 0.04}, "net_spin_μB": 1, "structure": "One Al lies on a 4-fold site of Si, with 1 O at 1.72 Å, 2 N at 1.83 to 1.84 Å and 1 C at 1.90 Å. One C lies on a 3-fold site of N, with 2 Si at 1.77 to 1.78 Å and 1 Al at 1.90 Å. Those two atoms are 1.90 Å apart. Its largest moments, in μB, are 0.79 on C."}}, {"method": "HSE06", "charge": -2, "stable_for_fermi_levels_eV": [3.82, 6.61], "net_spin_μB": 0, "structure": "One Al lies on a 4-fold site of Si, with 1 O at 1.74 Å, 1 C at 1.85 Å and 2 N at 1.85 to 1.87 Å. One C lies 0.30 Å from a 3-fold site of N, with 2 Si at 1.71 Å and 1 Al at 1.85 Å. Those two atoms are 1.85 Å apart.", "energy_eV": {"HSE06": 242.438}, "of_which_Kumagai_Oba_correction_eV": 1.073, "nearest_atoms": ["Al 0.62 -0.59 -0.36", "C -0.62 0.59 0.36", "Si -0.76 0.46 2.05", "Si -0.78 2.13 -0.37", "O 2.29 -0.23 -0.05", "N 0.30 -0.78 -2.17", "N 0.32 -2.27 0.40"]}, {"method": "HSE06", "charge": -3, "stable_for_fermi_levels_eV": null, "net_spin_μB": 1, "structure": "One Al lies on a 4-fold site of Si, with 1 O at 1.73 Å, 2 N at 1.86 to 1.87 Å and 1 C at 1.87 Å. One C lies on a 3-fold site of N, with 2 Si at 1.71 Å and 1 Al at 1.87 Å. Those two atoms are 1.87 Å apart. Its largest moments, in μB, are 0.35 on Si.", "energy_eV": {"HSE06": 250.335}, "of_which_Kumagai_Oba_correction_eV": 2.25}], "search": {"charges_tried": [-4, -3, -2, -1, 0, 1, 2, 3, 4], "r2SCAN_relaxations_in_the_small_cell": 483, "r2SCAN_relaxations_in_the_main_cell": 51, "HSE06_relaxations": 26}, "host_crystal": {"lattice": "relaxed in r²SCAN", "primitive_cell_Å": ["0.0000 0.0000 4.8561", "4.4422 2.7507 0.0000", "-4.4422 2.7507 0.0000"], "atoms_Å": ["Si -2.8714 3.5795 4.8557", "Si 2.8714 1.9219 2.4276", "Si 2.8714 3.5795 4.8557", "Si -2.8714 1.9219 2.4276", "O 0.0000 1.1598 0.2482", "O 0.0000 4.3416 2.6763", "N -2.5025 3.4336 3.1812", "N 2.5025 2.0679 0.7531", "N 2.5025 3.4336 3.1812", "N -2.5025 2.0679 0.7531"], "static_permittivity_in_r2SCAN_xx_yy_zz": [5.3, 6.1, 6.4], "supercells": {"small": {"atoms": 80, "nearest_image_Å": 10.4}, "main": {"atoms": 160, "nearest_image_Å": 13.5, "matrix": [[-2, 2, 1], [-2, -2, -1], [0, -2, 1]], "k_point": [0.23, 0.27, -0.25]}, "large": {"atoms": 320, "nearest_image_Å": 17.2}}}, "notes_on_the_results": {"notes_with_values_in_HSE06_unless_they_name_another_method": ["Al_Si–C_N(+2) has more of the host's atoms off their sites than at -2, so its further carriers may be held by the rearranged host as much as by the defect."]}, "run_times": ["search of many r²SCAN relaxations, four at a time, in the small cell, 11 runs (80 atoms): 574 to 1,137 s each on 16 vCPUs (AMD EPYC).", "r²SCAN relaxation, in the main cell, 57 runs: 28 to 199 s each on 8 vCPUs (AMD EPYC, Intel Xeon).", "HSE06 band edges, in the primitive cell (10 atoms): 25 s on 32 vCPUs (AMD EPYC).", "r²SCAN band edges, in the primitive cell, 2 runs (10 atoms): 5 to 22 s each on 32 vCPUs (AMD EPYC).", "HSE06 relaxation, in the main cell, 27 runs: 6 to 25 s each on one H100.", "r²SCAN relaxation, in the large cell, 5 runs: 4 to 8 s each on one H100.", "PBE0 relaxation, in the main cell, 5 runs: 5 to 7 s each on one H100.", "PBE0 band edges, in the primitive cell (10 atoms): 18 s on 32 vCPUs (AMD EPYC)."]}